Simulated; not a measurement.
{"material": "amorphous In₃₉Sn₃₉Zn₂₂ oxide", "nominal_atomic_percent": {"In": 15.09, "O": 61.32, "Sn": 15.09, "Zn": 8.51}, "how_its_cells_were_made": "The learned potential PET-MAD-S 1.6 cooled 6 melts of about 100 atoms (starting temperature 3400 to 3900 K) at 74 to 85 K/ps, with its pressure corrected to DFT's, to 45% of their starting temperature, and then to 300 K in a few ps. VASP, in r²SCAN+rVV10 without spin, then relaxed each glass's atoms and volume at 0 K. Springs kept the hot anions from pairing. So fast a quench leaves more disorder than a real glass has, and the composition may really crystallise or unmix.", "cell": "Number 1 of 6. One cell's values scatter about the glass's.", "atoms_in_the_cell": {"In": 16, "O": 63, "Sn": 15, "Zn": 9}, "structure": {"method": "A learned potential's quench, last relaxed in r²SCAN+rVV10 by our DFT code.", "cubic_cell_side_angstrom": 10.969, "positions_angstrom": {"In": [[2.36, 1.46, 0.4], [3.95, 1.41, 3.48], [7.83, 1.6, 9.14], [9.89, 8.18, 2.43], [2.61, 8.97, 7.88], [7.4, 0.74, 3.34], [5.62, 1.6, 0.66], [8.48, 6.32, 10.18], [10.91, 2.15, 3.25], [1.11, 9.11, 0.17], [0.62, 4.91, 0.8], [4.01, 4.54, 2.09], [4.82, 10.03, 5.6], [4.81, 0.24, 8.78], [3.57, 3.88, 5.72], [6.97, 6.7, 2.25]], "O": [[9.27, 10.59, 7.98], [4.53, 9.22, 8.93], [8.47, 10.38, 4.79], [10.4, 3.93, 2.23], [1.43, 5.54, 9.83], [4.52, 3.4, 3.92], [4.43, 6.48, 8.42], [0.5, 0.15, 4.71], [9.61, 4.73, 10.9], [10.83, 9.96, 1.79], [9.51, 8.37, 6.18], [8.1, 3.11, 7.5], [7.98, 10.22, 1.82], [1.78, 1.78, 8.19], [7.1, 2.88, 10.65], [10.6, 1.33, 6.69], [0.37, 4.71, 7.2], [6.56, 9.45, 6.77], [1.28, 7.32, 7.29], [1.41, 3.16, 10.75], [7.29, 8.23, 9.41], [7.74, 2.43, 4.72], [6.56, 0.02, 10.35], [2.67, 9.78, 1.48], [6.66, 2.7, 2.25], [5.67, 8.24, 1.21], [10.61, 3.28, 4.88], [9.43, 0.91, 10.26], [10.39, 8.51, 10.1], [6.76, 6.89, 6.41], [2.98, 5.84, 5.13], [9.57, 6.75, 8.33], [5.63, 0.8, 4.78], [9.11, 1.7, 2.22], [0.05, 6.17, 4.59], [5.53, 5.66, 3.35], [3.48, 10.89, 7.01], [8.34, 7.55, 3.67], [10.46, 2.85, 8.74], [3.03, 4.26, 7.67], [4.28, 5.14, 0.15], [5.3, 0.09, 2.19], [4.07, 8.17, 6.39], [2.05, 4.98, 2.47], [5.76, 8.67, 4.12], [3.85, 2.44, 1.62], [8.09, 4.82, 3.1], [3.33, 10.33, 3.99], [7.15, 5.3, 0.72], [6.95, 5.45, 8.94], [2.63, 2.1, 5.12], [0.51, 7.0, 1.65], [6.21, 1.38, 7.89], [5.87, 4.12, 5.98], [1.18, 0.07, 10.28], [2.26, 8.06, 9.78], [0.78, 8.5, 3.88], [8.98, 5.16, 6.03], [1.59, 1.18, 2.45], [8.39, 7.72, 0.89], [0.89, 10.21, 7.3], [3.46, 7.55, 3.05], [4.08, 1.41, 10.22]], "Sn": [[9.96, 3.29, 6.75], [1.67, 6.68, 3.48], [10.05, 10.37, 6.08], [1.45, 10.21, 3.13], [10.91, 0.81, 8.88], [10.53, 6.52, 6.52], [1.39, 3.76, 8.8], [1.77, 0.89, 6.39], [5.71, 7.93, 7.94], [6.52, 3.87, 3.97], [7.6, 8.51, 5.26], [7.11, 9.28, 0.25], [8.43, 3.68, 1.29], [7.28, 5.0, 7.09], [4.42, 9.23, 2.45]], "Zn": [[6.65, 1.87, 6.18], [5.91, 4.59, 10.33], [0.47, 7.09, 9.21], [9.51, 0.22, 1.02], [9.81, 4.83, 3.96], [2.93, 6.21, 7.13], [9.13, 8.77, 8.63], [4.56, 6.99, 4.67], [3.33, 6.42, 10.05]]}}, "density": {"method": "The volume that VASP's r²SCAN+rVV10 gave after the learned potential's quench.", "known_error": "It was 4% from the measured density (root mean square) in 45 oxide glasses and dense films.", "g_per_cm3": 6.56}, "thermal_conductivity": {"method": "Calculated by the harmonic theory of Allen and Feldman, in r²SCAN+rVV10 without spin, by our plane-wave PAW DFT code. That relaxed the cell's atoms again at its volume, to 0.003 eV/Å, and found its force constants by perturbation theory, at 500 eV and Γ. They were interpolated to 4×4×4 wavevectors, with the long-ranged forces of the Born charges. A mode's diffusivity sums its couplings to the others by the heat flux, and we gave that sum's delta function a Gaussian's standard deviation of 0.99 meV, which is four spacings of the lower half of the modes. The modes have Bose–Einstein statistics, and the structure is frozen at every temperature. Anharmonicity, the long free paths of sound waves, any electrons' heat and a film's interfaces are left out.", "known_error": "It usually reads low, and it failed its check on films. For about 55 bulk oxide glasses at room temperature, it gave a median 0.8 of the measured value, and 0.65 to 1.1 for eight in ten. About a quarter of those were measured as diffusivities, which we multiplied by our own heat capacities. For 19 oxide and nitride films the median was 0.8 too, but that range was 0.5 to 1.6, and it predicted the changes between one laboratory's films no better than assuming none. In–Zn and In–Ga–Zn oxides read 0.45 to 0.75, and no oxide of Hf or Zr could be checked. Other temperatures are nearly unchecked, and the cold values can be much lower still, as Si₃N₄'s was at 100 K.", "at_300_k_w_per_m_k": 0.812, "along_x_y_and_z_at_300_k_w_per_m_k": [0.791, 0.825, 0.82], "by_temperature_w_per_m_k": {"100 K": 0.445, "150 K": 0.591, "200 K": 0.693, "250 K": 0.764, "300 K": 0.812, "400 K": 0.871, "500 K": 0.903, "600 K": 0.921}}, "dielectric_response": {"method": "Perturbation theory in r²SCAN+rVV10 by our DFT code, on a shifted 2×2×2 mesh, with the ions' part from the harmonic modes at Γ. One soft mode can dominate that part in a cell.", "known_error": "These weren't themselves checked against measurements. In 356 oxide cells both constants were a median 2% above those of a method in VASP, whose static constant erred by about 25% against measured oxides. That one was 1.6 to 1.8 times too high for five of nine films with much La or Zr, and only 0.4 to 0.6 of the four highest measured constants, those of Nb₂O₅, SrTa₂O₆, LaLuO₃ and a bismuth borate.", "electronic_dielectric_constant": 4.39, "static_dielectric_constant": 13.8, "mean_born_charges_e": {"In": 3.31, "O": -2.11, "Sn": 4.04, "Zn": 2.13}}, "run_times": ["r²SCAN+rVV10 relaxation, perturbation theory with a field and Allen–Feldman sums in our DFT code (103 atoms): 620 s on 16 vCPUs (AMD EPYC)."]}